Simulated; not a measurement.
{"formula": "CsKInCl3", "space_group": "C2/m", "property": "orbital make-up of the electronic states", "method": {"name": "r²SCAN+rVV10, with Löwdin's projections of the states", "program": "our DFT code", "known_error": "In our tests on 61 crystals, our DFT code and VASP agreed within 0.05 eV on a centre and 1 point on a share nine times in ten, but another choice of orbitals often changes a share by 10 to 60% of itself, and typically moves a centre by 0.1 eV, or by 0.3 for an early metal's d and 0.7 for a metal's p."}, "notes": ["Our DFT code projects the states on free atoms' orbitals, made orthogonal by Löwdin's method, and our own script averages over energy, so counts and shares are approximate.", "A shell's centre is the mean energy of the middle 80% of its filled states, over all its element's atoms, and its marks are the means around their 10% and 90% points. Its count includes its share of the bonds, so a formally empty shell has one too.", "Energies are from the valence-band top, and states are counted down to −17 eV. A shell may have gaps between its marks, so its centre is a mean and needn't be a level. Weight in a distant band can pull a mark far out, and the centre too.", "The shares of the highest filled and the lowest empty state are means over any states that are degenerate with them. Those within 0.3 eV can differ, since a flatter band nearby can outweigh that state.", "The rest of the states lies in shells that aren't named, such as most elements' outer s, or in no orbital, as between the atoms. Most metals' empty p shells aren't projected on, so their neighbours' counts and shares take in part of that weight.", "The empty d shell of Cs isn't projected on, so the other atoms' shares take in part of that weight.", "These states are calculated without spin–orbit coupling, which would split Cs 5p and In 5p.", "The remaining notes are on the crystal's structure and ground state.", "The gap of a halide in r²SCAN+rVV10 is typically 25 to 35% too narrow, by our tests."], "caution": "The crystal's structure or ground state is in some doubt; see the notes after the results.", "values": {"filled_shells": {"Cs 5p": {"electrons_per_atom": 6.0, "centre_eV": -8.31, "lower_mark_eV": -8.6, "upper_mark_eV": -8.2}, "K 3p": {"electrons_per_atom": 6.0, "centre_eV": -13.56, "lower_mark_eV": -13.7, "upper_mark_eV": -13.5}, "In 5s": {"electrons_per_atom": 1.7, "centre_eV": -3.03, "lower_mark_eV": -5.5, "upper_mark_eV": -0.1}, "In 5p": {"electrons_per_atom": 1.1, "centre_eV": null, "lower_mark_eV": null, "upper_mark_eV": -1.6}, "Cl 3p": {"electrons_per_atom": 5.7, "centre_eV": -2.98, "lower_mark_eV": -4.2, "upper_mark_eV": -2.3}}, "shares_within_0.3_eV_of_the_valence_band_top_percent": {"In 5s": 59, "Cl 3p": 35, "In 5p": 4, "the rest": 3}, "shares_within_0.3_eV_of_the_conduction_band_bottom_percent": {"In 5p": 68, "Cl 3p": 14, "In 5s": 1, "the rest": 18}, "shares_of_the_highest_filled_state_percent": {"In 5s": 62, "Cl 3p": 31, "In 5p": 5, "the rest": 2}, "shares_of_the_lowest_empty_state_percent": {"In 5p": 70, "Cl 3p": 12, "the rest": 18}}, "structure": {"cell": {"a": 19.543, "b": 4.383, "c": 10.151, "beta": 108.32}, "sites": [["Cs", "4i", 0.1583, 0, 0.0722], ["K", "4i", 0.1631, 0, 0.5584], ["In", "4i", 0.5083, 0, 0.3334], ["Cl", "4i", -0.0051, 0, 0.8308], ["Cl", "4i", 0.3495, 0, 0.2182], ["Cl", "4i", 0.326, 0, 0.6566]], "relaxed_in": "r²SCAN+rVV10", "starting_structure": "a calculated one from the Alexandria database"}, "ground_state": {"method": "r²SCAN+rVV10", "program": "our DFT code", "energy_above_hull_meV_per_atom": 117, "magnetic_order": "none"}, "notes_on_the_results": {"notes": ["Part of In 5p lies far down, among the s bands, which pull its lower mark down to −15.5 eV, and can pull its centre too, which comes out at −4.83 eV, so neither is given as a value.", "The highest energy at which Cs 5p holds most of the states is −8.08 eV, and the next band begins 2.40 eV above that. The highest energy at which K 3p holds most of the states is −13.43 eV, and the next band begins 4.75 eV above that.", "The remaining notes are on the crystal's structure and ground state.", "The crystal's relaxation moved far from the starting structure."]}, "run_times": {"this_property": ["Our DFT code, r²SCAN+rVV10 single point with density of states (12 atoms, 108 k-points, 1,014-point k-mesh for the density of states): 81 s on 16 vCPUs (Intel Xeon)."]}}